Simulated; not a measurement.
{"formula": "SrMgAgSi2", "space_group": "I-4m2", "property": "orbital make-up of the electronic states", "method": {"name": "r²SCAN, with Löwdin's projections of the states", "program": "our DFT code", "known_error": "In our tests on 61 crystals, our DFT code and VASP agreed within 0.05 eV on a centre and 1 point on a share nine times in ten, but another choice of orbitals often changes a share by 10 to 60% of itself, and typically moves a centre by 0.1 eV, or by 0.3 for an early metal's d and 0.7 for a metal's p."}, "notes": ["Our DFT code projects the states on free atoms' orbitals, made orthogonal by Löwdin's method, and our own script averages over energy, so counts and shares are approximate.", "A shell's centre is the mean energy of the middle 80% of its filled states, over all its element's atoms, and its marks are the means around their 10% and 90% points. Its count includes its share of the bonds, so a formally empty shell has one too.", "Energies are from the Fermi level, and states are counted down to −12 eV, or −17 for Si 3p. A shell may have gaps between its marks, so its centre is a mean and needn't be a level. Weight in a distant band can pull a mark far out, and the centre too.", "Densities of states are of both spins, and are converged to about 5%, except beside narrow peaks and in dips. Those at the Fermi level are averaged over about 0.1 eV, so beside a steep edge they take in its tail.", "The rest of the states lies in shells that aren't named, such as most elements' outer s, or in no orbital, as between the atoms. Most metals' empty p shells aren't projected on, so their neighbours' counts and shares take in part of that weight.", "The empty d shell of Sr is projected on for the shares, and not for the counts.", "The d shell of Sr is wide enough to take in part of the neighbours' states, so its weight at the Fermi level can be too high."], "structure": {"cell": {"a": 4.374, "c": 11.005}, "sites": [["Sr", "2a", 0, 0, 0], ["Mg", "2c", 0, 0.5, 0.25], ["Ag", "2d", 0, 0.5, 0.75], ["Si", "4e", 0, 0, 0.3928]], "relaxed_in": "r²SCAN", "starting_structure": "a calculated one from the Open Quantum Materials Database"}, "values": {"filled_shells": {"Ag 4d": {"electrons_per_atom": 9.8, "centre_eV": -5.31, "lower_mark_eV": -5.9, "upper_mark_eV": -4.1}, "Si 3p": {"electrons_per_atom": 3.8, "centre_eV": -2.64, "lower_mark_eV": -6.0, "upper_mark_eV": -0.8}}, "states_at_the_fermi_level_per_eV_per_atom": 0.21, "mean_states_per_eV_per_atom_in_ranges_from_the_fermi_level": {"−1.5 to 0 eV": 0.36, "−0.3 to 0 eV": 0.23, "0 to 0.3 eV": 0.2, "0 to 1.5 eV": 0.26}, "shares_at_the_fermi_level_percent": {"Si 3p": 62, "Sr 4d": 18, "Ag 4d": 5, "the rest": 15}, "states_at_the_fermi_level_per_eV_per_atom_of_its_element": {"Sr 4d": 0.18, "Ag 4d": 0.053, "Si 3p": 0.32}}, "ground_state": {"method": "r²SCAN", "program": "our DFT code", "energy_above_hull_meV_per_atom": 10, "magnetic_order": "none"}, "notes_on_the_results": {"notes": ["Within 1.5 eV of the Fermi level the density of states, per eV and atom and averaged over about 0.1 eV, is highest (0.68) at −1.45 eV. Within 1.5 eV of the Fermi level it is lowest (0.15) at +0.75 eV."]}, "run_times": {"this_property": ["Our DFT code, r²SCAN single point with density of states, 2 runs (5 atoms, 9×9×9 k-mesh, 16×16×16 k-mesh for the density of states): 40 to 52 s each on 4 vCPUs (AMD EPYC).", "Of these, the runs added for the analysis of the shells (methods run: r²SCAN) used 3.5 vCPU-minutes.", "Of these, the runs added for the analysis of the Fermi level (methods run: r²SCAN) used 2.7 vCPU-minutes.", "A calculation may also rest on runs that weren't added for it."]}}